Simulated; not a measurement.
{"formula": "Li2SrPuCl8", "space_group": "P2/m", "property": "refractive index and optical absorption", "method": {"name": "r²SCAN+rVV10 by independent particles, moved to HSE06's gap, without excitons, local fields, phonons or spin–orbit coupling", "program": "dft", "known_error": "We have no test on magnets, and in our tests on 54 other crystals with direct gaps over 1.2 eV, it missed the refractive index measured below the gap by 3% on average."}, "notes": ["In a magnet one shift for all transitions is crude, and those within an ion's own shell, which colour many such crystals, are missing. With Pu, spin–orbit coupling could lower the edge by anything from almost nothing to about 1.2 eV, and no value from this spectrum is corrected for that. If p, d or f levels of Pu form a band edge, spin–orbit coupling mixes them, which can brighten a weak or forbidden transition, though not one that parity forbids, and can shrink the spread between polarisations. r²SCAN+rVV10 misplaces the f levels of Pu, so the transitions from or to them are unreliable.", "Spin–orbit coupling, which is left out, splits a partly filled f shell, and may change the gap and this spectrum markedly.", "The onsets share the error of HSE06's gap. We have no test on such magnets, and in our tests on four magnetic dioxides of actinides HSE06 missed the measured gap by 0.3 eV on average.", "Coordinates of k are in the reciprocal axes of the conventional cell.", "The remaining notes are on the crystal's structure and ground state.", "A partly filled 5f shell has several states in r²SCAN, and a calculation can end in one that is up to 0.1 eV per atom above the lowest, with another gap and another ranking of the magnetic orders.", "r²SCAN puts the filled 5f levels of plutonium too high and the empty ones too low, so the real gap may be much wider than r²SCAN's, as it was by 1.5 to 2 eV in our tests of three dioxides.", "r²SCAN+rVV10 can choose the wrong magnetic order, or give one to a crystal that really has none."], "caution": "The crystal's structure or ground state is in some doubt; see the notes after the results.", "values": {"refractive_index_at_long_wavelengths": 1.77, "electronic_permittivity": 3.14, "refractive_index_at_589_nm": 1.84, "refractive_index_at_589_nm_by_polarisation": {"at 42° from a": 1.77, "along b": 1.82, "at 38° from c": 1.92}, "birefringence_at_long_wavelengths": 0.104, "birefringence_at_589_nm": 0.145, "abbe_number": null, "onset_of_direct_absorption_at_1_per_μm_eV": 2.53, "onset_above_band_gap_eV": 0.05, "onset_of_direct_absorption_at_10_per_μm_eV": 4.46, "direct_absorption_at_589_nm_per_μm": 0, "efficiency_of_an_ideal_solar_cell_0.5_μm_thick_by_direct_absorption_percent": 10.1}, "structure": {"cell": {"a": 6.028, "b": 8.603, "c": 6.11, "beta": 94.04}, "sites": [["Li", "2i", 0, 0.1963, 0], ["Sr", "1g", 0.5, 0, 0.5], ["Pu", "1h", 0.5, 0.5, 0.5], ["Cl", "2m", 0.2116, 0, 0.84], ["Cl", "2n", 0.2422, 0.5, 0.8124], ["Cl", "4o", 0.2604, 0.2709, 0.3177]], "relaxed_in": "r²SCAN+rVV10", "starting_structure": "a calculated one from the Alexandria database"}, "ground_state": {"method": "r²SCAN+rVV10", "program": "dft", "energy_above_hull_meV_per_atom": 72, "magnetic_order": "ferromagnetic", "kind_of_order_is_decided_in_this_method": false}, "notes_on_the_results": {"notes": ["Every transition is moved up by 1.24 eV, which makes the least direct gap 2.49 eV, as in HSE06. That is also its band gap, to within 0.02 eV.", "The transition across r²SCAN+rVV10's least direct gap, at the zone-boundary point k = (0.5, 0, 0), is forbidden or nearly so: its Kane energy 2|p|²/m is under 0.01 eV. No transition at that point up to 3.0 eV higher has a mean Kane energy of 1 eV.", "Some polarisation reaches 1 per μm at 2.51 eV, and at 2.78 eV all of them do, a spread of 0.27 eV. The first polarisation lies at 41° from c and the last along b, 90° apart. In between, the strongest absorption falls back to 0.75 per μm, at 2.72 eV.", "Up to 9 eV, the mean ε₂, smoothed by 0.1 eV, has peaks of 0.84 at 3.5 eV, 2.2 at 7.0 eV and 2.6 at 8.4 eV.", "The mean index rises by 0.1004 from 656 to 486 nm, for an Abbe number of 8.3, which doesn't count, since the crystal absorbs at or near those wavelengths.", "Sunlight (AM1.5G) offers 6.5 mA/cm² above the band gap of 2.48 eV, of which a film 500 nm thick on a mirror, with no reflection at its front, absorbs 5.1. With only the radiative loss of a perfect absorber with that gap, a film's efficiency would be 10.1%.", "The remaining notes are on the crystal's structure and ground state.", "The ground state's moments on plutonium are the spins alone, without the orbital moments that spin–orbit coupling brings. The real moments on plutonium, and their order, may be quite different, or they may vanish.", "The magnetic order is undecided, since the lowest states are too close to rank with confidence."]}, "run_times": {"this_property": ["HSE06 single point with band energies, 2 runs (12 atoms, 24 k-points, bands at 5 k-points, spin-polarised): 4.3 to 8.4 min each on 16 vCPUs (Intel Xeon).", "PBEsol+U single point, 2 runs (12 atoms, 8 k-points, spin-polarised): 25 to 30 s each on 4 vCPUs (Intel Xeon).", "PBEsol+U search for the lowest filling of the orbitals (12 atoms, 8 k-points, spin-polarised, light settings): 80 s on 4 vCPUs (Intel Xeon).", "r²SCAN+rVV10 single point with independent-particle optics, 2 runs (12 atoms, 144 k-points, spin-polarised): 62 s (1 k-point for the optics, 36 empty bands) and 9.8 min (75 empty bands, k·p interpolation between the k-points) on 16 vCPUs (Intel Xeon).", "Together these used 6.4 vCPU-hours."]}}